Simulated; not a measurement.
{"material": "amorphous Tm₀.₆B₀.₄O₁.₅ on Si", "family": "amorphous insulators on silicon, germanium and other cubic channels", "design": {"channel": "Si", "host": "Tm", "guest": "B", "share": 0.4, "nitrogen": 0}, "what": "one periodic stack of amorphous Tm₀.₆B₀.₄O₁.₅ and Si(001), with two interfaces", "formula": "Tm29B19O88Si88", "method": "A stack is periodic, with two abrupt interfaces on Si(001), and has no native oxide, interlayer, hydrogen or fixed charge. The insulator has just enough extra anions to take the electrons of the faces' cut bonds. The insulator was melted and quenched between the faces by the learned potential PET-MAD, with every mass set to 25 u, under restraints that keep the channel whole, its back bonds free of anions, the anions apart and the film unpolarised. Then r²SCAN relaxed it for up to about eight steps at one k-point, with the channel's inner planes held, and lined up the two sides by the potentials at their atoms. The insulator's edges are medians over 6 cells of the glass alone, which PET-MAD quenched and r²SCAN relaxed. They are from PBE0 with 1/ε∞ of exact exchange, in one snapshot of PET-MAD's zero-point and 300 K vibrations. The channel's edges are HSE06's at r²SCAN's lattice, with the valence edge raised as spin–orbit coupling raises r²SCAN's. The code is our DFT code, but for the channel's lattice and spin–orbit shift and the glass's ε∞, which are VASP's.", "check_against_measurements": {"summary": "This method failed its check, against internal photoemission from one group on 12 channels and photoemission from seven groups on silicon. Between channels, a change in the insulator's conduction edge over the channel's valence edge was 0.68 eV off (root mean square), where 0.5 was allowed and predicting no change gives 0.70. A change of insulator was 0.69 eV off for electrons, against 0.64, and 0.87 for holes, against 0.92. Without silica, both were about twice as far off as predicting no change. Against internal photoemission, the conduction edges of insulators other than silica lay 0.5 eV too low on silicon, on average, and 0.5 eV too high on germanium. Barriers for holes were 0.7 eV too high on average, and Al₂O₃'s and HfO₂'s on silicon 0.9 to 2.3 eV too high. Nine of the alloy channels weren't compared, SiGe among them. The channel's gap, which the barrier for electrons subtracts, is unchecked, as are the density, the permittivity and the bonds.", "properties": {}}, "known_limit": "Where our DFT code holds a lanthanide's 4f shell in the core, it uses pslibrary's PAW files with an added f projector. That projector was set by agreement with VASP, so a repeat in VASP isn't wholly independent.", "caveats": ["The potential feels no long-range field, and it sets where the ions near the interface end up, and so the interface's dipole. Melting eight pairs again in r²SCAN moved their mean barriers by up to 0.7 eV, and the standard errors leave that out.", "A stack has a gap if r²SCAN gives it over 0.3 eV at its one k-point. The others are averaged in, and the mean is unsound if they are the majority.", "The learned potential treated Tm as Lu. DFT has Tm with its 4f shell in the core, so the edges leave out any 4f levels.", "By our own rule, a cell is partly crystallised if its cations' strongest Bragg peak is over half a perfect crystal's. Glassy ones have 0.15 to 0.4 of it, and some lie between.", "The hybrid's gaps of these glasses can miss those of real films by about 2 eV either way. Silica's is 9.9 eV against a measured 8.9 (Afanas'ev and Stesmans, 2000)."], "this_stack": {"electron_barrier_ev": 1.996, "hole_barrier_ev": 3.729, "r2scan_gap_at_one_k_point_ev": 1.277}, "mean_of_all_stacks": {"electron_barrier_ev": 2.362, "hole_barrier_ev": 3.362, "percent_with_a_gap": 100.0}, "partly_crystallised": false, "strongest_bragg_peak_of_the_cations": 0.14, "mean_atom_of_the_channel_faces": {"bonds_to_insulator_anions": 2.0, "bonds_to_insulator_cations": 0.0, "bonds_along_the_face": 0.0, "share_with_under_four_bonds": 0.0}, "largest_force_left_ev_angstrom": 0.092, "quench_ps": 14.4, "structure_from_learned_potential": {"lattice_angstrom": [[10.88, 0.0, 0.0], [0.0, 10.88, 0.0], [0.0, 0.0, 30.486]], "sites_fractional": [["Si", 0.9662, 0.9642, 0.4495], ["Si", 0.2574, 0.2855, 0.4511], ["Si", 0.9648, 0.4843, 0.4493], ["Si", 0.271, 0.7608, 0.4481], ["Si", 0.4702, 0.9787, 0.4446], ["Si", 0.7765, 0.2596, 0.4444], ["Si", 0.4746, 0.482, 0.4443], ["Si", 0.7492, 0.7681, 0.4447], ["Si", 0.1189, 0.3861, 0.4042], ["Si", 0.3598, 0.1293, 0.4057], ["Si", 0.119, 0.8657, 0.4059], ["Si", 0.3717, 0.6237, 0.3997], ["Si", 0.6237, 0.3699, 0.4043], ["Si", 0.879, 0.1163, 0.4008], ["Si", 0.6156, 0.8786, 0.3994], ["Si", 0.8604, 0.6214, 0.4026], ["Si", 0.0032, 0.25, 0.3582], ["Si", 0.2417, 0.9984, 0.3596], ["Si", 0.9962, 0.7439, 0.3588], ["Si", 0.2455, 0.5, 0.3566], ["Si", 0.4959, 0.2447, 0.3593], ["Si", 0.7475, 0.9997, 0.3563], ["Si", 0.4989, 0.7471, 0.3558], ["Si", 0.7429, 0.4958, 0.357], ["Si", 0.125, 0.125, 0.3123], ["Si", 0.375, 0.375, 0.3123], ["Si", 0.125, 0.625, 0.3123], ["Si", 0.375, 0.875, 0.3123], ["Si", 0.625, 0.125, 0.3123], ["Si", 0.875, 0.375, 0.3123], ["Si", 0.625, 0.625, 0.3123], ["Si", 0.875, 0.875, 0.3123], ["Si", 0.0, 0.0, 0.2677], ["Si", 0.25, 0.25, 0.2677], ["Si", 0.0, 0.5, 0.2677], ["Si", 0.25, 0.75, 0.2677], ["Si", 0.5, 0.0, 0.2677], ["Si", 0.75, 0.25, 0.2677], ["Si", 0.5, 0.5, 0.2677], ["Si", 0.75, 0.75, 0.2677], ["Si", 0.125, 0.375, 0.223], ["Si", 0.375, 0.125, 0.223], ["Si", 0.125, 0.875, 0.223], ["Si", 0.375, 0.625, 0.223], ["Si", 0.625, 0.375, 0.223], ["Si", 0.875, 0.125, 0.223], ["Si", 0.625, 0.875, 0.223], ["Si", 0.875, 0.625, 0.223], ["Si", 0.0, 0.25, 0.1784], ["Si", 0.25, 0.0, 0.1784], ["Si", 0.0, 0.75, 0.1784], ["Si", 0.25, 0.5, 0.1784], ["Si", 0.5, 0.25, 0.1784], ["Si", 0.75, 0.0, 0.1784], ["Si", 0.5, 0.75, 0.1784], ["Si", 0.75, 0.5, 0.1784], ["Si", 0.125, 0.125, 0.1338], ["Si", 0.375, 0.375, 0.1338], ["Si", 0.125, 0.625, 0.1338], ["Si", 0.375, 0.875, 0.1338], ["Si", 0.625, 0.125, 0.1338], ["Si", 0.875, 0.375, 0.1338], ["Si", 0.625, 0.625, 0.1338], ["Si", 0.875, 0.875, 0.1338], ["Si", 0.999, 0.0008, 0.0929], ["Si", 0.2556, 0.2449, 0.0891], ["Si", 0.0012, 0.4995, 0.0868], ["Si", 0.2521, 0.7483, 0.089], ["Si", 0.5008, 0.0026, 0.0855], ["Si", 0.7491, 0.2517, 0.089], ["Si", 0.5017, 0.5012, 0.0887], ["Si", 0.7524, 0.751, 0.0873], ["Si", 0.126, 0.3625, 0.0452], ["Si", 0.3846, 0.1362, 0.0386], ["Si", 0.1241, 0.881, 0.0497], ["Si", 0.3772, 0.6259, 0.0431], ["Si", 0.6321, 0.3801, 0.0432], ["Si", 0.8797, 0.1246, 0.0486], ["Si", 0.631, 0.8797, 0.0405], ["Si", 0.8867, 0.6354, 0.0406], ["Si", 0.0218, 0.215, 0.9998], ["Si", 0.2311, 0.0164, 0.0049], ["Si", 0.9907, 0.7918, 0.9978], ["Si", 0.2622, 0.4759, 0.0037], ["Si", 0.4895, 0.2953, 0.9919], ["Si", 0.7781, 0.9961, 0.9991], ["Si", 0.5302, 0.727, 0.9991], ["Si", 0.745, 0.5226, 0.9995], ["Tm", 0.7449, 0.7727, 0.8732], ["Tm", 0.4804, 0.263, 0.6709], ["O", 0.8488, 0.6612, 0.9157], ["O", 0.6719, 0.2348, 0.6625], ["O", 0.9819, 0.8312, 0.5635], ["O", 0.7558, 0.0714, 0.9539], ["Tm", 0.7961, 0.5277, 0.7688], ["B", 0.8804, 0.8352, 0.5905], ["O", 0.8998, 0.1919, 0.7819], ["B", 0.5572, 0.3579, 0.741], ["B", 0.2952, 0.9355, 0.9237], ["O", 0.7978, 0.4683, 0.9504], ["Tm", 0.8799, 0.8303, 0.6902], ["B", 0.7377, 0.9866, 0.7433], ["O", 0.3291, 0.1992, 0.6337], ["O", 0.5527, 0.7993, 0.8406], ["O", 0.5895, 0.4173, 0.6035], ["O", 0.857, 0.8634, 0.4619], ["O", 0.8115, 0.0222, 0.7083], ["Tm", 0.1889, 0.6585, 0.9198], ["O", 0.2906, 0.6441, 0.6976], ["O", 0.9669, 0.4839, 0.8087], ["Tm", 0.2458, 0.614, 0.8096], ["Tm", 0.2745, 0.2504, 0.5619], ["B", 0.089, 0.452, 0.5953], ["O", 0.9128, 0.2176, 0.6571], ["O", 0.3499, 0.7815, 0.8128], ["O", 0.5221, 0.5572, 0.4881], ["B", 0.8583, 0.541, 0.9172], ["O", 0.7494, 0.1905, 0.4904], ["Tm", 0.0708, 0.3806, 0.753], ["Tm", 0.9368, 0.5467, 0.6713], ["O", 0.006, 0.7192, 0.6478], ["Tm", 0.3144, 0.6435, 0.5539], ["Tm", 0.0805, 0.0959, 0.7752], ["O", 0.2358, 0.6986, 0.4944], ["O", 0.3192, 0.0424, 0.9035], ["O", 0.0648, 0.7651, 0.9543], ["O", 0.1409, 0.554, 0.5759], ["B", 0.494, 0.6573, 0.9196], ["O", 0.3101, 0.0575, 0.5562], ["Tm", 0.9674, 0.6348, 0.5559], ["O", 0.9201, 0.4722, 0.8856], ["O", 0.1483, 0.3516, 0.6084], ["O", 0.861, 0.656, 0.7201], ["O", 0.3739, 0.3808, 0.4623], ["B", 0.9977, 0.9285, 0.8401], ["B", 0.0609, 0.8258, 0.7643], ["O", 0.1053, 0.2119, 0.7197], ["O", 0.4532, 0.5981, 0.8255], ["Tm", 0.8008, 0.3212, 0.6168], ["O", 0.7476, 0.8642, 0.7547], ["B", 0.9988, 0.5087, 0.8514], ["O", 0.6616, 0.3202, 0.8637], ["Tm", 0.9544, 0.046, 0.9184], ["O", 0.2889, 0.9229, 0.9688], ["B", 0.5721, 0.6624, 0.5063], ["O", 0.6511, 0.8695, 0.6676], ["O", 0.1762, 0.9853, 0.6375], ["Tm", 0.1398, 0.961, 0.5627], ["O", 0.7968, 0.739, 0.5846], ["O", 0.5591, 0.2993, 0.9447], ["O", 0.252, 0.7958, 0.5905], ["O", 0.386, 0.457, 0.5711], ["O", 0.5834, 0.9912, 0.5897], ["Tm", 0.2878, 0.9598, 0.8415], ["O", 0.1192, 0.502, 0.6949], ["O", 0.4971, 0.7599, 0.9477], ["O", 0.8542, 0.1572, 0.8788], ["O", 0.0833, 0.0162, 0.8517], ["B", 0.2543, 0.3135, 0.8308], ["O", 0.9962, 0.9062, 0.7941], ["O", 0.8956, 0.4102, 0.7232], ["O", 0.4865, 0.2487, 0.7411], ["B", 0.7132, 0.7498, 0.7725], ["O", 0.6691, 0.3619, 0.7621], ["Tm", 0.6038, 0.791, 0.6014], ["O", 0.7489, 0.5034, 0.644], ["O", 0.4415, 0.8354, 0.6508], ["O", 0.0708, 0.1448, 0.5745], ["B", 0.5233, 0.9043, 0.6821], ["O", 0.491, 0.2728, 0.558], ["Tm", 0.4531, 0.0465, 0.7541], ["Tm", 0.8118, 0.231, 0.7206], ["B", 0.487, 0.3893, 0.5756], ["B", 0.6325, 0.5176, 0.63], ["O", 0.4799, 0.0045, 0.8227], ["B", 0.4551, 0.7231, 0.8262], ["Tm", 0.3764, 0.0076, 0.6181], ["O", 0.1885, 0.2572, 0.4971], ["O", 0.4903, 0.8668, 0.7254], ["Tm", 0.5143, 0.4444, 0.879], ["O", 0.2473, 0.4943, 0.7549], ["O", 0.9823, 0.5547, 0.4951], ["O", 0.5378, 0.0292, 0.4869], ["O", 0.1604, 0.2722, 0.811], ["O", 0.3699, 0.3839, 0.9847], ["O", 0.6356, 0.6692, 0.7527], ["O", 0.5037, 0.0446, 0.6778], ["Tm", 0.7389, 0.17, 0.8256], ["O", 0.949, 0.2365, 0.9543], ["O", 0.1177, 0.1011, 0.9818], ["Tm", 0.1083, 0.1787, 0.6485], ["O", 0.6324, 0.6179, 0.9913], ["O", 0.2682, 0.0399, 0.7771], ["O", 0.6762, 0.7154, 0.4886], ["O", 0.3888, 0.5909, 0.9141], ["O", 0.0583, 0.8693, 0.7218], ["O", 0.9182, 0.8872, 0.8702], ["Tm", 0.7565, 0.2664, 0.9258], ["Tm", 0.1842, 0.7934, 0.6579], ["O", 0.7865, 0.1687, 0.5736], ["O", 0.1743, 0.5253, 0.9663], ["Tm", 0.4933, 0.667, 0.7031], ["O", 0.863, 0.9226, 0.6221], ["O", 0.3445, 0.3639, 0.8487], ["O", 0.5178, 0.4427, 0.7099], ["O", 0.111, 0.5651, 0.861], ["O", 0.776, 0.7056, 0.8087], ["O", 0.9579, 0.4622, 0.5991], ["O", 0.6685, 0.0731, 0.763], ["O", 0.011, 0.0229, 0.4963], ["O", 0.118, 0.7273, 0.7792], ["O", 0.2682, 0.8329, 0.8981], ["Tm", 0.943, 0.1845, 0.5251], ["B", 0.5698, 0.9311, 0.8384], ["O", 0.5617, 0.6176, 0.6377], ["Tm", 0.7186, 0.0492, 0.6397], ["O", 0.372, 0.8699, 0.458], ["Tm", 0.6108, 0.1267, 0.5372], ["O", 0.8892, 0.3537, 0.4633], ["O", 0.6807, 0.9683, 0.8518], ["B", 0.2213, 0.5497, 0.7147], ["O", 0.5987, 0.6186, 0.8986], ["O", 0.5168, 0.7064, 0.5432], ["O", 0.8901, 0.9012, 0.9808]]}, "structure_after_r2scan": {"lattice_angstrom": [[10.88, 0.0, 0.0], [0.0, 10.88, 0.0], [0.0, 0.0, 30.486]], "sites_fractional": [["Si", 0.9679, 0.9627, 0.4482], ["Si", 0.2528, 0.2855, 0.4501], ["Si", 0.9669, 0.4852, 0.447], ["Si", 0.2697, 0.7643, 0.4478], ["Si", 0.4711, 0.9785, 0.4439], ["Si", 0.7789, 0.2601, 0.4437], ["Si", 0.4704, 0.4805, 0.4446], ["Si", 0.7507, 0.7683, 0.4437], ["Si", 0.1193, 0.3871, 0.4027], ["Si", 0.359, 0.1295, 0.4061], ["Si", 0.1193, 0.8664, 0.4048], ["Si", 0.3704, 0.6243, 0.4003], ["Si", 0.6225, 0.3701, 0.4052], ["Si", 0.8791, 0.1164, 0.4004], ["Si", 0.6156, 0.8784, 0.3992], ["Si", 0.8604, 0.6222, 0.4017], ["Si", 0.003, 0.2497, 0.3575], ["Si", 0.2429, 0.9989, 0.3591], ["Si", 0.9963, 0.7442, 0.358], ["Si", 0.2468, 0.5007, 0.3559], ["Si", 0.4952, 0.2448, 0.3593], ["Si", 0.7476, 0.9989, 0.3559], ["Si", 0.4988, 0.7463, 0.3558], ["Si", 0.742, 0.4953, 0.3569], ["Si", 0.125, 0.125, 0.3123], ["Si", 0.375, 0.375, 0.3123], ["Si", 0.125, 0.625, 0.3123], ["Si", 0.375, 0.875, 0.3123], ["Si", 0.625, 0.125, 0.3123], ["Si", 0.875, 0.375, 0.3123], ["Si", 0.625, 0.625, 0.3123], ["Si", 0.875, 0.875, 0.3123], ["Si", 0.0, 0.0, 0.2677], ["Si", 0.25, 0.25, 0.2677], ["Si", 0.0, 0.5, 0.2677], ["Si", 0.25, 0.75, 0.2677], ["Si", 0.5, 0.0, 0.2677], ["Si", 0.75, 0.25, 0.2677], ["Si", 0.5, 0.5, 0.2677], ["Si", 0.75, 0.75, 0.2677], ["Si", 0.125, 0.375, 0.223], ["Si", 0.375, 0.125, 0.223], ["Si", 0.125, 0.875, 0.223], ["Si", 0.375, 0.625, 0.223], ["Si", 0.625, 0.375, 0.223], ["Si", 0.875, 0.125, 0.223], ["Si", 0.625, 0.875, 0.223], ["Si", 0.875, 0.625, 0.223], ["Si", 0.0, 0.25, 0.1784], ["Si", 0.25, 0.0, 0.1784], ["Si", 0.0, 0.75, 0.1784], ["Si", 0.25, 0.5, 0.1784], ["Si", 0.5, 0.25, 0.1784], ["Si", 0.75, 0.0, 0.1784], ["Si", 0.5, 0.75, 0.1784], ["Si", 0.75, 0.5, 0.1784], ["Si", 0.125, 0.125, 0.1338], ["Si", 0.375, 0.375, 0.1338], ["Si", 0.125, 0.625, 0.1338], ["Si", 0.375, 0.875, 0.1338], ["Si", 0.625, 0.125, 0.1338], ["Si", 0.875, 0.375, 0.1338], ["Si", 0.625, 0.625, 0.1338], ["Si", 0.875, 0.875, 0.1338], ["Si", 0.0004, 0.9998, 0.0931], ["Si", 0.2561, 0.2446, 0.0891], ["Si", 0.0015, 0.4993, 0.0873], ["Si", 0.2532, 0.7478, 0.0893], ["Si", 0.5009, 0.0028, 0.0856], ["Si", 0.7502, 0.2507, 0.0893], ["Si", 0.5028, 0.5007, 0.0885], ["Si", 0.7525, 0.7509, 0.0872], ["Si", 0.1267, 0.3637, 0.0456], ["Si", 0.3865, 0.1373, 0.0382], ["Si", 0.1271, 0.8813, 0.0498], ["Si", 0.3777, 0.626, 0.043], ["Si", 0.6348, 0.3793, 0.0428], ["Si", 0.8813, 0.1246, 0.049], ["Si", 0.6308, 0.8797, 0.0402], ["Si", 0.8888, 0.6363, 0.0408], ["Si", 0.0236, 0.2157, 0.0008], ["Si", 0.2334, 0.0172, 0.0051], ["Si", 0.9932, 0.7931, 0.9987], ["Si", 0.2637, 0.4761, 0.0042], ["Si", 0.4914, 0.298, 0.9919], ["Si", 0.7798, 0.9965, 0.0], ["Si", 0.531, 0.7251, 0.9992], ["Si", 0.7473, 0.5237, 1.0], ["Tm", 0.7503, 0.7729, 0.8726], ["Tm", 0.4894, 0.2669, 0.6664], ["O", 0.8524, 0.6601, 0.9152], ["O", 0.6811, 0.2339, 0.661], ["O", 0.9904, 0.8329, 0.5636], ["O", 0.7578, 0.0724, 0.9546], ["Tm", 0.8025, 0.5289, 0.7676], ["B", 0.8896, 0.8344, 0.5907], ["O", 0.9085, 0.1891, 0.7801], ["B", 0.5627, 0.3612, 0.7375], ["B", 0.302, 0.936, 0.9231], ["O", 0.8013, 0.4685, 0.9508], ["Tm", 0.8896, 0.8313, 0.6901], ["B", 0.744, 0.9876, 0.742], ["O", 0.3341, 0.1984, 0.6312], ["O", 0.5611, 0.8007, 0.8387], ["O", 0.5911, 0.4131, 0.6055], ["O", 0.8582, 0.8634, 0.4622], ["O", 0.818, 0.0229, 0.707], ["Tm", 0.1907, 0.6597, 0.9201], ["O", 0.2979, 0.6423, 0.6973], ["O", 0.9717, 0.481, 0.8085], ["Tm", 0.256, 0.6093, 0.8105], ["Tm", 0.2806, 0.2511, 0.5598], ["B", 0.0951, 0.4514, 0.593], ["O", 0.9213, 0.2214, 0.6557], ["O", 0.357, 0.7804, 0.8128], ["O", 0.5142, 0.5591, 0.4887], ["B", 0.8622, 0.5398, 0.9172], ["O", 0.7588, 0.1926, 0.4907], ["Tm", 0.0776, 0.3757, 0.7522], ["Tm", 0.9456, 0.546, 0.67], ["O", 0.0171, 0.7203, 0.6485], ["Tm", 0.3215, 0.642, 0.5511], ["Tm", 0.085, 0.0843, 0.7712], ["O", 0.229, 0.7084, 0.4951], ["O", 0.3347, 0.04, 0.9023], ["O", 0.0662, 0.7665, 0.9547], ["O", 0.149, 0.5526, 0.5741], ["B", 0.4955, 0.6572, 0.9186], ["O", 0.3183, 0.0595, 0.5538], ["Tm", 0.9774, 0.6371, 0.5533], ["O", 0.9236, 0.4711, 0.8855], ["O", 0.1533, 0.3504, 0.6064], ["O", 0.8683, 0.6559, 0.7186], ["O", 0.3685, 0.3807, 0.464], ["B", 0.0052, 0.9263, 0.8417], ["B", 0.0697, 0.8223, 0.7653], ["O", 0.1114, 0.208, 0.7178], ["O", 0.4648, 0.5984, 0.8232], ["Tm", 0.8097, 0.3196, 0.6142], ["O", 0.7556, 0.866, 0.7543], ["B", 0.0027, 0.5072, 0.8513], ["O", 0.6673, 0.3196, 0.8629], ["Tm", 0.9586, 0.0457, 0.9202], ["O", 0.2901, 0.9255, 0.9681], ["B", 0.5733, 0.662, 0.5054], ["O", 0.6566, 0.8677, 0.6667], ["O", 0.1854, 0.9843, 0.6359], ["Tm", 0.149, 0.959, 0.5583], ["O", 0.8061, 0.7381, 0.5846], ["O", 0.5602, 0.3033, 0.944], ["O", 0.2611, 0.7948, 0.5886], ["O", 0.3913, 0.4545, 0.5708], ["O", 0.5906, 0.9885, 0.5882], ["Tm", 0.2961, 0.9594, 0.8406], ["O", 0.1274, 0.4985, 0.694], ["O", 0.4966, 0.7576, 0.9476], ["O", 0.859, 0.1564, 0.8797], ["O", 0.091, 0.0144, 0.852], ["B", 0.2587, 0.313, 0.8287], ["O", 0.0042, 0.8963, 0.7965], ["O", 0.9039, 0.4113, 0.7226], ["O", 0.4924, 0.2522, 0.7372], ["B", 0.7209, 0.7515, 0.7717], ["O", 0.6748, 0.3652, 0.7585], ["Tm", 0.6133, 0.7892, 0.6004], ["O", 0.7551, 0.501, 0.6432], ["O", 0.4466, 0.8349, 0.6498], ["O", 0.0794, 0.1417, 0.5725], ["B", 0.5298, 0.9048, 0.6806], ["O", 0.4988, 0.2709, 0.5579], ["Tm", 0.4604, 0.0508, 0.7517], ["Tm", 0.8171, 0.2326, 0.7191], ["B", 0.4924, 0.3867, 0.5756], ["B", 0.6381, 0.5158, 0.6302], ["O", 0.4877, 0.0052, 0.8204], ["B", 0.4642, 0.7235, 0.8245], ["Tm", 0.3852, 0.0064, 0.6156], ["O", 0.179, 0.2566, 0.4961], ["O", 0.496, 0.8699, 0.7242], ["Tm", 0.5188, 0.4425, 0.8792], ["O", 0.2523, 0.4937, 0.755], ["O", 0.9856, 0.5516, 0.4938], ["O", 0.5434, 0.0283, 0.4855], ["O", 0.1666, 0.2666, 0.8096], ["O", 0.3719, 0.3861, 0.9845], ["O", 0.6435, 0.6716, 0.7515], ["O", 0.5123, 0.0453, 0.6751], ["Tm", 0.7483, 0.1687, 0.8254], ["O", 0.9508, 0.2381, 0.9551], ["O", 0.1193, 0.1021, 0.9822], ["Tm", 0.1163, 0.1762, 0.6463], ["O", 0.6338, 0.6169, 0.9905], ["O", 0.275, 0.0399, 0.7756], ["O", 0.6784, 0.7097, 0.4871], ["O", 0.39, 0.5914, 0.9116], ["O", 0.0646, 0.8773, 0.7241], ["O", 0.9231, 0.8877, 0.8716], ["Tm", 0.7601, 0.2661, 0.9265], ["Tm", 0.1965, 0.793, 0.6558], ["O", 0.7927, 0.1646, 0.5735], ["O", 0.1766, 0.525, 0.9661], ["Tm", 0.5008, 0.6694, 0.702], ["O", 0.8712, 0.9205, 0.6225], ["O", 0.3457, 0.3719, 0.8458], ["O", 0.5236, 0.4472, 0.7068], ["O", 0.1146, 0.5637, 0.8609], ["O", 0.7833, 0.7063, 0.8079], ["O", 0.9646, 0.4632, 0.597], ["O", 0.6747, 0.0752, 0.7614], ["O", 0.0202, 0.0178, 0.4952], ["O", 0.1294, 0.7223, 0.7772], ["O", 0.2698, 0.8341, 0.8976], ["Tm", 0.96, 0.1863, 0.5206], ["B", 0.5776, 0.9324, 0.8362], ["O", 0.569, 0.6176, 0.6365], ["Tm", 0.7252, 0.0485, 0.6379], ["O", 0.3733, 0.8703, 0.459], ["Tm", 0.6196, 0.1247, 0.5357], ["O", 0.892, 0.3551, 0.4613], ["O", 0.6881, 0.9696, 0.8504], ["B", 0.2282, 0.5479, 0.7143], ["O", 0.6015, 0.6196, 0.898], ["O", 0.5227, 0.708, 0.543], ["O", 0.8923, 0.9022, 0.9816]]}, "definitions": "The barrier for holes is the channel's valence edge less the insulator's, and that for electrons is the insulator's conduction edge less the channel's. By our own rule, the glass's valence edge passes over one filled level for every 20 anions, which in oxides usually puts it 0.2 to 0.7 eV under the highest, and with nitrogen can put it further. Its conduction edge passes over up to as many empty levels that are spread over fewer than ten atoms.", "run_times": ["r²SCAN and HSE06 on the channel's crystal in our DFT code (8 atoms): 26 s on 16 vCPUs (Intel Xeon).", "melt, quench and vibrations of the glass with PET-MAD, 6 runs (110 atoms): 1,004 to 1,323 s each on 4 vCPUs (Intel Xeon).", "r²SCAN relaxation of the glass in our DFT code, 6 runs (110 atoms): 260 to 825 s each on 16 vCPUs (AMD EPYC, Intel Xeon).", "levels of the glass in our DFT code, once with HSE06 and twice with dielectric-dependent PBE0, 6 runs (110 atoms): 285 to 583 s each on 16 vCPUs (AMD EPYC, Intel Xeon).", "melt and quench of the insulator on the channel with PET-MAD, 10 runs (224 atoms): 722 to 1,445 s each on 16 vCPUs (AMD EPYC, Intel Xeon).", "r²SCAN relaxation of the stack in our DFT code, 10 runs (224 atoms): 146 to 671 s each on 16 vCPUs (Intel Xeon)."]}